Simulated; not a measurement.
{"formula": "NaLi3MnH6", "space_group": "R-3m", "property": "electric field gradients and quadrupole couplings", "method": {"name": "r²SCAN", "program": "dft", "known_error": "In our tests on 74 crystals, none a known magnet or with a U, 83 quadrupole couplings lay typically 10% from the measured ones, but small ones can be far off, and in four salts with nearly degenerate d orbitals Fe's Mössbauer splittings were mostly 1.6 to 3 times too large."}, "notes": ["The gradients are for atoms at rest. Vzz is the tensor's principal value of largest size. A coupling is the size of eQVzz/h, for the isotope's tabulated quadrupole moment Q (Stone, IAEA, INDC(NDS)-0833, 2021).", "The gradients are those of the magnetic state, whose order, uneven filling of the orbitals or slight distortion can give a site a gradient or an asymmetry that the structure's symmetry forbids. Where it makes a site's atoms differ, the largest is given. An NQR line leaves out the hyperfine field of that order, which would split it.", "Our tests had no ²H.", "The remaining notes are on the crystal's structure and ground state.", "r²SCAN can choose the wrong magnetic order, or give one to a crystal that really has none."], "caution": "The crystal's structure or ground state is in some doubt; see the notes after the results.", "structure": {"cell": {"a": 7.954, "c": 5.911}, "sites": [["Na", "3a", 0, 0, 0], ["Li", "9e", 0.5, 0, 0], ["Mn", "3b", 0, 0, 0.5], ["H", "18h", 0.1022, 0.8978, 0.6518]], "relaxed_in": "r²SCAN", "starting_structure": "a calculated one, made by putting other elements into a structure from the Materials Project or the Crystallography Open Database and relaxing it with the learned potential PET-OMat"}, "values": {"sites": {"Na": {"Vzz_1e21_V_per_m2": -1.89, "asymmetry": 0.0, "Vzz_axis": "along c", "isotope": "23Na", "quadrupole_coupling_size_MHz": 4.75, "highest_NQR_line_MHz": 2.37}, "Li": {"Vzz_1e21_V_per_m2": -0.34, "asymmetry": 0.41, "isotope": "7Li", "quadrupole_coupling_size_MHz": 0.331, "highest_NQR_line_MHz": 0.17}, "Mn": {"Vzz_1e21_V_per_m2": 7.89, "asymmetry": 0.0, "isotope": "55Mn", "quadrupole_coupling_size_MHz": 63.0, "highest_NQR_line_MHz": 18.9}, "H": {"Vzz_1e21_V_per_m2": 0.65, "asymmetry": 0.04, "isotope": "2H", "quadrupole_coupling_size_MHz": 0.045, "highest_NQR_line_MHz": 0.034}}}, "ground_state": {"method": "r²SCAN", "program": "dft", "energy_above_hull_meV_per_atom": 36, "magnetic_order": "antiferromagnetic"}, "notes_on_the_results": {"notes": ["The remaining notes are on the crystal's structure and ground state.", "Without a U, the gap in r²SCAN of a compound with moments on an open d shell can be several times too narrow."]}, "run_times": {"this_property": ["r²SCAN single point with electric field gradients (22 atoms, 6×6×6 k-mesh, spin-polarised): 7 s on 16 vCPUs (AMD EPYC)."]}}